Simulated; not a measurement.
{"fragment": "CO2", "formula": "CO2", "face": "NiAl(110)", "about": "Part of a network of reactions for the thermal atomic layer deposition of NiAl on itself. The slab was cut from the crystal at rev-vdW-DF2's lattice (a = 2.881 Å), and is 6.2 Å thick, with its lowest 50% of atoms held and Al and Ni outermost. In rev-vdW-DF2 it had the lowest surface energy of 8 endings of 5 low-index faces that aren't polar, each in its smallest cell, at chemical potentials midway between those of the film's equilibria with its two neighbouring solids. In rev-vdW-DF2's tests of this slab with Cl, CO and an adatom, a finer k-mesh than the energies' moved an energy of adsorption by up to 0.02 eV (1.2%), a wider cell (where the site was the same) by 0.01 eV (1.1%), and more held layers by 0.04 eV (2.9%), where the percentages are of those energies' mean size.", "method": "Plane-wave PAW DFT. rev-vdW-DF2 made the structures and vibrations, from starts that learned potentials proposed, and r²SCAN+rVV10, optB88-vdW and RPBE are single points on those structures. optB88-vdW is close kin to rev-vdW-DF2, so their agreement shows little, and RPBE has no dispersion, so it binds large fragments too weakly. A star marks what is adsorbed. Each fragment is alone in its cell on a clean face, where a film that grows is crowded and rough. Energies are electronic, with no zero-point energy unless they say so. The slab is Al32Ni32, with its lowest 32 atoms held, in a cell of 0.94 nm² by 22.5 Å, with a dipole correction. Its k-mesh is 2×2 shifted for structures and 3×3 for energies, which are extrapolated from a Gaussian smearing of 0.2 eV. Each energy had a search for lower electronic states. rev-vdW-DF2's also tested for a magnet, and the other methods have spin only where it found one. Free molecules and solids were relaxed in rev-vdW-DF2 too, in cells and meshes of their own, and each method has one cutoff for them and the slab. Atoms count as bonded within 1.22 times the sum of their covalent radii plus 0.1 Å, and hollows of different stacking aren't told apart. Wavenumbers are with the slab held still, so by the reduced mass the stretch of a bond to one of its atoms is too low, by up to about half where that atom is much the lighter.", "search": "The learned potential PET-MAD relaxed 112 starts, which were made by docking it at random sites. It then tried 64 changes to the lowest. Another learned potential relaxed 144 more starts. DFT relaxed 4 of the proposed structures.", "known_errors": ["Against 9 binding energies of H, O and small molecules on Ru, Rh and Ir, derived from measurements, the mean absolute error was 0.33 eV (29% of the mean size) in rev-vdW-DF2, 0.49 (43%) in r²SCAN+rVV10, 0.33 (29%) in optB88-vdW and 0.29 (25%) in RPBE. In rev-vdW-DF2, all of them were too strong. RPBE's error is mostly that of NH₃ and two alkanes, which it binds too weakly or not at all. In rev-vdW-DF2, 7 differences between them of over 0.2 eV (0.61 on average) were 25% off, and 100% had the right sign. So rev-vdW-DF2 missed our pass mark (0.2 eV and 25%, with differences under 50% off and 85% right in sign). Trends between faces are barely tested. No measured case had a halogen, a precursor or a large ligand, or was on Mo or a compound.", "A random 75 early fragments were searched again, about three times as hard and from another seed. In rev-vdW-DF2 that found a state over 0.1 eV lower (3% of a mean formation energy) in 6 of them, by at most 0.8 eV. The larger ones among them had had about 50 to 65 starts on PET-MAD, where later ones have 112."], "first_starts_that_became_something_else_on_PET-MAD": {"CO* + O*": 11}, "adsorption_energy_eV": {"reaction": "CO2(g) → CO2*", "rev-vdW-DF2": -0.7, "r²SCAN+rVV10": -0.89, "optB88-vdW": -0.74, "RPBE": 0.19, "range": "1.08 eV, 171% of their mean size (0.19 eV without RPBE)", "signs": "differ, but only by RPBE's"}, "formation_energy_eV": {"reaction": "2 H2O(g) + CH4(g) → CO2* + 4 H2(g)", "rev-vdW-DF2": 1.28, "r²SCAN+rVV10": 1.44, "optB88-vdW": 1.13, "RPBE": 2.21, "range": "1.08 eV, 71% of their mean size (0.31 eV without RPBE)", "signs": "agree"}, "desorption": {"about": "Whole, by detailed balance with an ideal gas, assuming that every collision sticks with no barrier, on 15 sites a nm². It may react sooner. The adsorbate's atoms vibrate harmonically on a rigid slab, with imaginary modes and those under 50 cm⁻¹ raised to that, which understates the entropy of what is loosely bound.", "°C": [200, 300, 400], "rev-vdW-DF2_zero_point_change_on_adsorbing_eV": -0.01, "free_energy_of_adsorption_at_10_Pa_eV": {"rev-vdW-DF2": [0.47, 0.72, 0.96], "r²SCAN+rVV10": [0.28, 0.53, 0.77], "optB88-vdW": [0.43, 0.67, 0.92]}, "log10_rate_constant_per_s": {"rev-vdW-DF2": [9.1, 10.3, 11.2], "r²SCAN+rVV10": [7.1, 8.7, 9.8], "optB88-vdW": [8.6, 10.0, 10.9], "range": [2.0, 1.6, 1.4]}, "unbound_at_this_structure_or_too_weakly_bound_for_a_rate_in": ["RPBE"]}, "in_rev-vdW-DF2": {"bonded": "O to 1 Al (×2); C to 2 Al and 1 Ni", "bonds_to_the_slab_Å": {"O1–Al(s)": [1.9], "C2–Ni(s)": [1.9], "C2–Al(s)": [2.42, 2.42], "O3–Al(s)": [1.9]}, "own_bonds_Å": {"O1–C2": 1.3, "C2–O3": 1.3}, "bader_charge_e": -1.46, "bader_charges_e": {"O1": -1.28, "C2": 1.1, "O3": -1.28}, "work_function_eV": {"clean": 4.89, "with_it": 5.26}, "d_band_centre_of_the_bonded_atoms_when_clean_eV": -1.53, "largest_move_of_a_slab_atom_Å": 0.22, "wavenumbers_cm-1": "121 148 241 360 375 410 751 1139 1292", "poses_and_their_eV_above_it_on_the_structures_mesh": [["O to 1 Al (×2); C to 2 Al and 1 Ni", 0.0], ["O to 1 Al (×2); C to 2 Al and 1 Ni", 0.34], ["O to 1 Al; C to 1 Ni", 0.39], ["no bond to the slab", 0.55]], "structure_Å": "O1 0.00 0.00 1.79; C2 -1.17 0.30 1.29; O3 -1.84 1.30 1.79; Al(s) 0.76 -0.65 0.17; Al(s) -2.70 1.80 0.17; Ni(s) -1.86 -0.67 -0.19"}, "run_times": ["a search for a fragment's poses with the learned potential PET-MAD (67 atoms): 356 s on 16 vCPUs (AMD EPYC).", "relaxations with a learned potential, and not DFT (67 atoms): 6 s on one shared H100.", "rev-vdW-DF2 relaxation of a slab, 5 runs (64 to 67 atoms): 23 to 150 s each on 16 vCPUs (AMD EPYC).", "rev-vdW-DF2 single point on a slab, with a search for lower electronic states, 3 runs (64 to 67 atoms): 11 to 236 s each on 16 vCPUs (AMD EPYC).", "r²SCAN+rVV10 single point on a slab, with a search for lower electronic states, 2 runs (64 to 67 atoms): 71 to 99 s each on 16 vCPUs (AMD EPYC).", "optB88-vdW single point on a slab, with a search for lower electronic states, 2 runs (64 to 67 atoms): 18 to 62 s each on 16 vCPUs (AMD EPYC).", "RPBE single point on a slab, with a search for lower electronic states, 2 runs (64 to 67 atoms): 17 to 35 s each on 16 vCPUs (AMD EPYC).", "rev-vdW-DF2 force constants of an adsorbate by finite differences in the DFT code (67 atoms): 266 s on 16 vCPUs (AMD EPYC)."]}